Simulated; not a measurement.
{"formula": "ZrNi5", "space_group": "F-43m", "property": "magnetic order and moments", "units": {"net spin moment": "μB per formula unit", "spin moment of Zr": "μB", "spin moment of Ni": "μB"}, "notes": ["An atom's calculated moment is the spin within a sphere whose radius is about 0.4 of its shortest bond. That isn't what is measured: in an ionic crystal it leaves out part of the ion's spin, a tenth in one test. So no difference from a measured moment is worked out.", "A hybrid's magnetic order is among a few collinear orders from r²SCAN's search.", "A ground state's net spin moment is of the spins alone.", "A ground state's spin moment of Zr is of the spin within an atomic sphere.", "A ground state's spin moment of Ni is of the spin within an atomic sphere.", "A ground state's magnetic order is among collinear orders.", "The starting structure is a calculated one from the Materials Project, with 6 atoms in the primitive cell.", "Each ground state has the lowest of a few collinear magnetic orders, which needn't be the real crystal's.", "A method without structure_from relaxed the crystal itself. Its time sums all of its runs on this crystal, with any search of magnetic orders. A method with structure_from starts from that ground state, whose runs its time leaves out, and so does one with relaxed_again_from, which then relaxes the crystal by its own method. Runs on elements and free atoms, which many crystals share, are mostly left out too. Machines differ, so like runs' times can differ severalfold. K-points are counted before symmetry."], "calculated": {"the local density approximation": [{"method": "LDA", "program": "our DFT code", "values": {"magnetic order": "none", "net spin moment": 0.0, "spin moment of Zr": 0.0, "spin moment of Ni": 0.0}, "vCPU_hours": 0.17, "longest_run": "Our DFT code, LDA single point (12 atoms, 256 k-points, spin-polarised, light settings): 20 s on 4 vCPUs (Intel Xeon)"}], "GGAs": [{"method": "BLYP", "program": "our DFT code", "values": {"magnetic order": "ferromagnetic", "net spin moment": 0.62, "spin moment of Zr": 0.02, "spin moment of Ni": 0.29}, "vCPU_hours": 0.23, "longest_run": "Our DFT code, BLYP single point (12 atoms, 216 k-points, spin-polarised, light settings): 68 s on 4 vCPUs (Intel Xeon)"}, {"method": "PBE", "program": "our DFT code", "values": {"magnetic order": "ferromagnetic", "net spin moment": 0.59, "spin moment of Zr": 0.02, "spin moment of Ni": 0.28}, "vCPU_hours": 0.16, "longest_run": "Our DFT code, PBE single point (12 atoms, 256 k-points, spin-polarised, light settings): 42 s on 4 vCPUs (Intel Xeon)"}, {"method": "PBEsol", "program": "our DFT code", "qualified_as": {"magnetic order": "undecided"}, "values": {"magnetic order": "ferromagnetic", "net spin moment": 0.36, "spin moment of Zr": 0.01, "spin moment of Ni": 0.18}, "vCPU_hours": 0.19, "longest_run": "Our DFT code, PBEsol single point (12 atoms, 256 k-points, spin-polarised, light settings): 23 s on 4 vCPUs (Intel Xeon)"}, {"method": "revPBE", "program": "our DFT code", "values": {"magnetic order": "ferromagnetic", "net spin moment": 0.71, "spin moment of Zr": 0.03, "spin moment of Ni": 0.34}, "vCPU_hours": 0.21, "longest_run": "Our DFT code, revPBE single point (12 atoms, 216 k-points, spin-polarised, light settings): 58 s on 4 vCPUs (Intel Xeon)"}, {"method": "RPBE", "program": "our DFT code", "values": {"magnetic order": "ferromagnetic", "net spin moment": 0.76, "spin moment of Zr": 0.04, "spin moment of Ni": 0.35}, "vCPU_hours": 0.2, "longest_run": "Our DFT code, RPBE single point (12 atoms, 216 k-points, spin-polarised, light settings): 52 s on 4 vCPUs (Intel Xeon)"}], "GGAs with dispersion forces": [{"method": "BEEF-vdW", "program": "VASP 6.6.1", "values": {"magnetic order": "ferromagnetic", "net spin moment": 0.69, "spin moment of Zr": 0.04, "spin moment of Ni": 0.36}}, {"method": "optB86b-vdW", "program": "VASP 6.6.1", "values": {"magnetic order": "none", "net spin moment": 0.0, "spin moment of Zr": 0.0, "spin moment of Ni": 0.0}}, {"method": "optB88-vdW", "program": "VASP 6.6.1", "values": {"magnetic order": "none", "net spin moment": 0.0, "spin moment of Zr": 0.0, "spin moment of Ni": 0.0}}, {"method": "PBE+D3", "program": "our DFT code", "qualified_as": {"magnetic order": "undecided"}, "values": {"magnetic order": "ferromagnetic", "net spin moment": 0.48, "spin moment of Zr": 0.01, "spin moment of Ni": 0.24}, "vCPU_hours": 0.16, "longest_run": "Our DFT code, PBE+D3 single point (12 atoms, 216 k-points, spin-polarised, light settings): 42 s on 4 vCPUs (Intel Xeon)"}, {"method": "rev-vdW-DF2", "program": "VASP 6.6.1", "values": {"magnetic order": "none", "net spin moment": 0.0, "spin moment of Zr": 0.0, "spin moment of Ni": 0.0}}, {"method": "revPBE+D3", "program": "our DFT code", "qualified_as": {"magnetic order": "undecided"}, "values": {"magnetic order": "ferromagnetic", "net spin moment": 0.49, "spin moment of Zr": 0.01, "spin moment of Ni": 0.24}, "vCPU_hours": 0.18, "longest_run": "Our DFT code, revPBE+D3 single point (12 atoms, 216 k-points, spin-polarised, light settings): 50 s on 4 vCPUs (Intel Xeon)"}, {"method": "rVV10", "program": "VASP 6.6.1", "values": {"magnetic order": "ferromagnetic", "net spin moment": 0.48, "spin moment of Zr": 0.02, "spin moment of Ni": 0.28}}, {"method": "vdW-DF-cx", "program": "VASP 6.6.1", "values": {"magnetic order": "none", "net spin moment": 0.0, "spin moment of Zr": 0.0, "spin moment of Ni": 0.0}}, {"method": "vdW-DF2", "program": "VASP 6.6.1", "qualified_as": {"magnetic order": "undecided"}, "values": {"magnetic order": "ferromagnetic", "net spin moment": 0.34, "spin moment of Zr": 0.01, "spin moment of Ni": 0.24}}, {"method": "vdW-DF3-opt2", "program": "VASP 6.6.1", "values": {"magnetic order": "none", "net spin moment": 0.0, "spin moment of Zr": 0.0, "spin moment of Ni": 0.0}}], "meta-GGAs": [{"method": "LAK", "program": "VASP 6.6.1", "values": {"magnetic order": "ferromagnetic", "net spin moment": 1.94, "spin moment of Zr": 0.22, "spin moment of Ni": 0.98}}, {"method": "MS2", "program": "VASP 6.6.1", "notes": ["In our tests on magnetic metals, MS2's runs in VASP on one structure settled in states up to 0.17 eV per atom apart."], "values": {"magnetic order": "ferromagnetic", "net spin moment": 1.83, "spin moment of Zr": 0.11, "spin moment of Ni": 0.88}}, {"method": "OFR2", "program": "VASP 6.6.1", "values": {"magnetic order": "ferromagnetic", "net spin moment": 0.6, "spin moment of Zr": 0.02, "spin moment of Ni": 0.37}}, {"method": "revTPSS", "program": "VASP 6.6.1", "values": {"magnetic order": "ferromagnetic", "net spin moment": 0.58, "spin moment of Zr": 0.02, "spin moment of Ni": 0.36}}, {"method": "r²SCAN", "program": "our DFT code", "notes": ["In our tests r²SCAN made most magnetic metals' net moments too large, a few by over half. A weak moment can be several times too large, and even a large one may not be real."], "values": {"magnetic order": "ferromagnetic", "net spin moment": 1.55, "spin moment of Zr": 0.11, "spin moment of Ni": 0.7}, "vCPU_hours": 1.1, "longest_run": "Our DFT code, r²SCAN single point (6 atoms, 432 k-points, spin-polarised, light settings): 84 s on 4 vCPUs (Intel Xeon)"}, {"method": "r²SCAN", "program": "VASP 6.6.1", "notes": ["In our tests r²SCAN made most magnetic metals' net moments too large, a few by over half. A weak moment can be several times too large, and even a large one may not be real."], "values": {"magnetic order": "ferromagnetic", "net spin moment": 1.57, "spin moment of Zr": 0.12, "spin moment of Ni": 0.71}}, {"method": "r²SCAN+D3", "program": "our DFT code", "notes": ["In our tests, without D3, r²SCAN made most magnetic metals' net moments too large, a few by over half. A weak moment can be several times too large, and even a large one may not be real."], "values": {"magnetic order": "ferromagnetic", "net spin moment": 1.53, "spin moment of Zr": 0.11, "spin moment of Ni": 0.68}, "vCPU_hours": 2.7, "longest_run": "Our DFT code, r²SCAN+D3 relaxation (12 atoms, 256 k-points, spin-polarised, 5 steps): 7.3 min on 16 vCPUs (Intel Xeon)"}, {"method": "r²SCAN+D4", "program": "our DFT code", "notes": ["In our tests, without D4, r²SCAN made most magnetic metals' net moments too large, a few by over half. A weak moment can be several times too large, and even a large one may not be real."], "values": {"magnetic order": "ferromagnetic", "net spin moment": 1.54, "spin moment of Zr": 0.11, "spin moment of Ni": 0.69}, "vCPU_hours": 0.87, "longest_run": "Our DFT code, r²SCAN+D4 single point (6 atoms, 432 k-points, spin-polarised, light settings): 91 s on 4 vCPUs (Intel Xeon)"}, {"method": "r²SCAN+rVV10", "program": "our DFT code", "notes": ["In our tests, without rVV10, r²SCAN made most magnetic metals' net moments too large, a few by over half. A weak moment can be several times too large, and even a large one may not be real."], "values": {"magnetic order": "ferromagnetic", "net spin moment": 1.54, "spin moment of Zr": 0.11, "spin moment of Ni": 0.69}, "vCPU_hours": 0.85, "longest_run": "Our DFT code, r²SCAN+rVV10 single point (6 atoms, 432 k-points, spin-polarised, light settings): 82 s on 4 vCPUs (Intel Xeon)"}], "hybrid functionals": [{"method": "B3LYP", "program": "our DFT code", "qualified_as": {"magnetic order": "its energy against the other sort of order wasn't established"}, "values": {"magnetic order": "ferromagnetic", "net spin moment": 2.0, "spin moment of Zr": 0.22, "spin moment of Ni": 0.88}, "vCPU_hours": 18, "longest_run": "Our DFT code, B3LYP single point (12 atoms, 108 k-points, spin-polarised): 17 min on 16 vCPUs (AMD EPYC)"}, {"method": "HSE06", "program": "our DFT code", "qualified_as": {"magnetic order": "its energy against the other sort of order wasn't established"}, "values": {"magnetic order": "ferromagnetic", "net spin moment": 2.05, "spin moment of Zr": 0.29, "spin moment of Ni": 1.04}, "vCPU_hours": 7.8, "longest_run": "Our DFT code, HSE06 single point (12 atoms, 108 k-points, spin-polarised): 15 min on 16 vCPUs (Intel Xeon)"}, {"method": "HSE06+D3", "program": "our DFT code", "qualified_as": {"magnetic order": "its energy against the other sort of order wasn't established"}, "values": {"magnetic order": "ferromagnetic", "net spin moment": 2.03, "spin moment of Zr": 0.25, "spin moment of Ni": 1.0}, "vCPU_hours": 5.3, "longest_run": "Our DFT code, HSE06+D3 single point (12 atoms, 108 k-points, spin-polarised): 6.5 min on 16 vCPUs (AMD EPYC)"}, {"method": "HSEsol", "program": "our DFT code", "qualified_as": {"magnetic order": "its energy against the other sort of order wasn't established"}, "values": {"magnetic order": "ferromagnetic", "net spin moment": 2.03, "spin moment of Zr": 0.25, "spin moment of Ni": 0.97}, "vCPU_hours": 8.3, "longest_run": "Our DFT code, HSEsol single point (12 atoms, 108 k-points, spin-polarised): 9.3 min on 16 vCPUs (AMD EPYC)"}, {"method": "PBE0", "program": "our DFT code", "qualified_as": {"magnetic order": "its energy against the other sort of order wasn't established"}, "values": {"magnetic order": "ferromagnetic", "net spin moment": 2.0, "spin moment of Zr": 0.31, "spin moment of Ni": 1.04}, "vCPU_hours": 9.8, "longest_run": "Our DFT code, PBE0 single point (12 atoms, 108 k-points, spin-polarised): 19 min on 16 vCPUs (Intel Xeon)"}, {"method": "r²SCAN0", "program": "our DFT code", "qualified_as": {"net spin moment": "in its own antiferromagnetic order"}, "notes": ["In a magnetic alloy or element, r²SCAN0 has several states of the d orbitals, and one of lower symmetry may lie below this one. In our tests in HSE06 one did in four of eight such metals, by 0.04 to 0.21 eV per atom. Opposed spins can themselves lower the symmetry and reach such a state, so the difference between the two orders may be off by as much."], "values": {"magnetic order": "antiferromagnetic", "net spin moment": 0.0, "spin moment of Zr": 0.13, "spin moment of Ni": 1.17}, "vCPU_hours": 22, "longest_run": "Our DFT code, r²SCAN0 relaxation (12 atoms, 108 k-points, spin-polarised, 7 steps): 41 min on 16 vCPUs (Intel Xeon)"}, {"method": "r²SCANh", "program": "our DFT code", "notes": ["In a magnetic alloy or element, r²SCANh has several states of the d orbitals, and one of lower symmetry may lie below this one. In our tests in HSE06 one did in four of eight such metals, by 0.04 to 0.21 eV per atom. Opposed spins can themselves lower the symmetry and reach such a state, so the difference between the two orders may be off by as much."], "values": {"magnetic order": "ferromagnetic", "net spin moment": 1.99, "spin moment of Zr": 0.2, "spin moment of Ni": 0.97}, "vCPU_hours": 11, "longest_run": "Our DFT code, r²SCANh relaxation (12 atoms, 108 k-points, spin-polarised, 5 steps): 17 min on 16 vCPUs (Intel Xeon)"}]}, "without_a_value": [{"methods": ["AM05 in VASP"], "why": "It gave no result. The electrons did not reach self-consistency."}, {"methods": ["PBE+U in our DFT code"], "why": "Our set-up doesn't run it: PBE+U's Hubbard U and elements' energies were fitted to oxides, and don't hold in an alloy."}, {"methods": ["SCAN in VASP"], "why": "Our set-up doesn't run it."}]}